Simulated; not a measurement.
{"formula": "Cd(OH)2", "space_group": "Cm", "property": "Seebeck coefficient against doping and temperature", "of": {"carriers": "holes"}, "method": {"name": "Boltzmann equation at a constant relaxation time, on r²SCAN's bands with spin–orbit coupling", "program": "The DFT code and BoltzTraP2 26.3.1", "known_error": "In our only tests with gaps over 1 eV in r²SCAN, on three oxides and TiCoSb, whose gaps reach 2.2 eV, it fell short of all 14 measured coefficients, typically by a third."}, "notes": ["BoltzTraP2 interpolated the bands from 497 k-points that symmetry leaves distinct, and misses further points near the edges by about 1 meV.", "Each mass is that of one parabolic band with as many holes and the same conductivity or Seebeck coefficient.", "The values without an axis are for grains of all orientations side by side. In so low a symmetry the axes are the conductivity's principal ones, which are found anew at each doping and temperature.", "While one sign of carrier conducts, the coefficient depends on how the relaxation time changes with energy, and not on its length. The second set of values has scattering in proportion to the density of states, which in doped crystals missed measurements by more, nearly always falling short, and sometimes had the wrong sign.", "Doping only moves the Fermi level in the static crystal's bands, which is crude at 10²¹ per cm³. Phonon drag and polarons are left out, and whether the crystal can be so doped or so heated isn't calculated.", "The remaining notes are on the crystal's structure and ground state.", "The gap of an oxide of Zn, Cd, In or tetravalent Sn in r²SCAN is often half the real one."], "caution": "Some of these results are doubtful; see the notes after them.", "values": {"net_doping_per_cm3": [1e+18, 1e+19, 1e+20, 1e+21], "seebeck_coefficient_microvolt_per_K": {"300 K": [772, 574, 378, 195], "600 K": [854, 655, 457, 261], "900 K": [888, 689, 491, 293]}, "seebeck_coefficient_with_scattering_by_density_of_states_microvolt_per_K": {"300 K": [656, 458, 268, 118], "600 K": [800, 602, 406, 222], "900 K": [870, 672, 474, 282]}, "seebeck_coefficient_by_axis_microvolt_per_K": {"best conducting": {"300 K": [774, 576, 378, 187], "600 K": [840, 642, 444, 246], "900 K": [874, 676, 478, 280]}, "second": {"300 K": [732, 534, 340, 171], "600 K": [903, 705, 506, 308], "900 K": [920, 722, 523, 323]}, "third": {"300 K": [828, 630, 436, 258], "600 K": [838, 640, 442, 249], "900 K": [880, 682, 483, 286]}}, "conductivity_over_relaxation_time_1e18_per_ohm_m_s": {"300 K": [0.011, 0.1, 1.0, 9.8], "600 K": [0.0081, 0.081, 0.81, 7.8], "900 K": [0.0069, 0.069, 0.69, 6.7]}, "conductivity_over_relaxation_time_by_axis_1e18_per_ohm_m_s": {"best conducting": {"300 K": [0.02, 0.2, 2.0, 20], "600 K": [0.015, 0.15, 1.5, 14], "900 K": [0.012, 0.12, 1.2, 11]}, "second": {"300 K": [0.0067, 0.067, 0.65, 5.3], "600 K": [0.0053, 0.053, 0.54, 5.5], "900 K": [0.0055, 0.055, 0.55, 5.5]}, "third": {"300 K": [0.0043, 0.043, 0.43, 4.6], "600 K": [0.0042, 0.042, 0.41, 3.9], "900 K": [0.0034, 0.034, 0.33, 3.2]}}, "fermi_level_below_the_valence_band_top_eV": {"300 K": [-0.15, -0.09, -0.03, 0.04], "600 K": [-0.38, -0.26, -0.14, -0.02], "900 K": [-0.63, -0.45, -0.27, -0.09]}, "conductivity_mass_in_electron_masses": {"300 K": [2.7, 2.7, 2.7, 2.9], "600 K": [3.5, 3.5, 3.5, 3.6], "900 K": [4.1, 4.1, 4.1, 4.2]}, "seebeck_mass_in_electron_masses": {"300 K": [8.7, 8.7, 8.8, 9.2], "600 K": [8.1, 8.1, 8.1, 8.0], "900 K": [7.0, 7.0, 7.0, 6.9]}, "highest_power_factor_over_relaxation_time_1e10_W_per_m_K2_s": {"300 K": 37, "600 K": 53, "900 K": 57}, "doping_at_that_power_factor_per_cm3": {"300 K": 1e+21, "600 K": 1e+21, "900 K": 1e+21}, "seebeck_coefficient_at_that_power_factor_microvolt_per_K": {"300 K": 195, "600 K": 261, "900 K": 293}, "gap_of_these_bands_eV": 2.29}, "structure": {"cell": {"a": 6.721, "b": 10.226, "c": 3.428, "beta": 122.06}, "sites": [["Cd", "4b", 0, 0.1529, 0], ["O", "2a", 0.1119, 0, 0.6022], ["O", "2a", 0.688, 0, 0.6288], ["O", "4b", 0.3821, 0.2194, 0.3792], ["H", "2a", 0.2813, 0, 0.7776], ["H", "2a", 0.6747, 0, 0.3335], ["H", "4b", 0.4813, 0.141, 0.4766]], "relaxed_in": "r²SCAN", "starting_structure": "a calculated one from the Materials Project"}, "ground_state": {"method": "r²SCAN", "program": "dft", "energy_above_hull_meV_per_atom": 0, "magnetic_order": "none"}, "notes_on_the_results": {"notes": ["The bands have a gap of 2.29 eV, against a gap of 2.31 eV without spin–orbit coupling.", "Within 0.3 eV of their top, the valence bands have maxima at the zone-boundary point k = (0, 1, 0) (one valley), at the zone-boundary point k = (0, 1, 0) (one valley, 0.03 eV lower), at a point near k = (0.24, 0, −0.31) (2 valleys, 0.07 eV lower) and at a point near k = (0.24, 0, −0.23) (2 valleys, in one spin–orbit branch, 0.16 eV lower). Here k is in the reciprocal axes of the conventional cell. Valleys with a barrier of under 15 meV between them count as one. Where the coupling parts the spins, a valley that is named for a point may lie beside it.", "The highest power factor is sought among the dopings of 10¹⁷ to 10²¹ per cm³ that give the coefficient the carriers' own sign, and leave the Fermi level within 0.5 eV of the gap. At 300, 600 and 900 K it is still rising at one of those limits.", "The remaining notes are on the crystal's structure and ground state.", "The crystal's relaxation moved far from the starting structure."]}, "run_times": {"this_property": ["r²SCAN+SOC single point with band energies, 3 runs (10 atoms, 96 k-points): from 8 s (bands at 118 k-points) to 26 s (bands at 296 k-points) on 16 vCPUs, summing to 46 s.", "BoltzTraP2, band interpolation and Boltzmann transport (10 atoms, 12 bands, 497 irreducible k-points): 14 s on 4 vCPUs (Intel Xeon).", "BoltzTraP2, band interpolation and search for valleys (10 atoms, 12 bands, 497 irreducible k-points): 8 s on 4 vCPUs (Intel Xeon).", "Together these used 14 vCPU-minutes."]}}